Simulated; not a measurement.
{"formula": "CuPtRhS4", "space_group": "Imma", "property": "band gap under pressure", "method": {"name": "r²SCAN, from cells of slightly less and more volume with the shape and atoms relaxed, at 0 K", "program": "dft", "known_error": "In our tests of r²SCAN on nine mostly stiff crystals without moments, the gap's dE/d ln V was on average 1.0 eV from the measured one and its dE/dP 7 meV per GPa, though a soft crystal's error per GPa can be many times that."}, "notes": ["The slopes leave out spin–orbit coupling, which can change them.", "The remaining notes are on the crystal's structure and ground state.", "r²SCAN puts Cu's and Ag's filled d levels too high, so such a compound's gap is typically 0.6 to 1.1 eV too narrow, and can close."], "caution": "Some of these results are doubtful; see the notes after them.", "structure": {"cell": {"a": 6.953, "b": 7.032, "c": 9.889}, "sites": [["Cu", "4e", 0, 0.25, 0.6298], ["Pt", "4a", 0, 0, 0], ["Rh", "4c", 0.25, 0.25, 0.25], ["S", "8h", 0, 0.021, 0.2415], ["S", "8i", 0.2326, 0.25, 0.0107]], "relaxed_in": "r²SCAN", "starting_structure": "a calculated one from the Alexandria database"}, "values": {"gap_slope_with_pressure_meV_per_GPa": 1.1, "gap_slope_with_log_volume_eV": -0.12, "least_direct_gap_slope_with_log_volume_eV": null, "hydrostatic_bulk_modulus_GPa": 116}, "ground_state": {"method": "r²SCAN", "program": "dft", "energy_above_hull_meV_per_atom": 0, "band_gap_eV": 0.66, "band_gap_with_spin_orbit_eV": 0.69, "magnetic_order": "none"}, "notes_on_the_results": {"notes": ["With 2% less and more volume (steps of 0.02 in ln V), and the shape and atoms relaxed, the pressure changes by +2.44 and −2.20 GPa, which is a bulk modulus of 116 GPa. Each 1% of volume changes a by 0.36%, b by 0.31% and c by 0.33%.", "The r²SCAN gap changes by +1 meV when squeezed and by −4 meV when stretched, so dE/d ln V is −0.12 eV and dE/dP is 1.1 meV per GPa. The two sides differ, so that slope is rough.", "The least direct gap changes by +6 meV when squeezed and by −14 meV when stretched. Those make no single slope. The squeezed side alone gives a dE/d ln V of −0.28 eV and the stretched side −0.70, and neither counts as a result.", "A slope of under 1 eV in the volume is within the method's error, so even its sign is unsure."]}, "run_times": {"this_property": ["r²SCAN relaxation in a fixed cell, 6 runs (14 atoms, 192 k-points): from 10 s (1 step) to 17 s (4 steps) on 16 vCPUs (AMD EPYC), summing to 83 s.", "r²SCAN single point with band energies, 2 runs (14 atoms, 5×5×5 k-mesh, bands at 40 k-points): 19 to 20 s each on 4 vCPUs (AMD EPYC).", "r²SCAN single point with band energies (14 atoms, 5×5×5 k-mesh, bands at 40 k-points): 7 s on 16 vCPUs (AMD EPYC).", "Together these used 27 vCPU-minutes."]}}